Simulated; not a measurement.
{"formula": "C9H16N2O3", "space_group": "P-1", "property": "relaxed structure and formation energy", "method": {"name": "r²SCAN+rVV10", "program": "dft", "known_error": "On molecular and organic crystals with hydrogen in our tests, none with a Hubbard U, it put 14 formation energies 0.1 eV per atom below their measured enthalpies, and made volumes 5% too small, on average. Its competing phases and elements may have used any of our builds. Put on one zero, their energies agreed within 0.13 meV per atom in nine of ten, but about one magnetic run in fifty ended in another state."}, "notes": ["The hull is built from a list of measured and predicted phases of these elements, in the same method. Most of those were relaxed by a learned potential and then loosely by DFT, which in a few left the potential's cell as it was.", "The formation energy leaves out zero-point energy, which matters with so much hydrogen.", "The cohesive energy is relative to free atoms, and not to free molecules.", "An organic compound can lie far above the hull and still keep, since its bonds change only over high barriers.", "The groups are judged by their atoms' distances, and leave out bonds to metals.", "A label such as C1 counts that element's sites, in the structure's order.", "The formation energy is relative to graphite, H₂ molecules, O₂ molecules and N₂ molecules.", "Our list of phases has no other structure of this formula, so none was compared.", "In a crystal of molecules, the gap in r²SCAN+rVV10 was typically 35 to 45% narrower than by G₀W₀ in our tests."], "values": {"formation_energy_eV_per_atom": -0.352, "energy_above_hull_meV_per_atom": 112, "cohesive_energy_eV_per_atom": 4.52, "band_gap_eV": 4.13, "gap_is_direct": false, "least_direct_gap_eV": 4.17, "density_g_per_cm3": 1.39, "volume_Å3_per_atom": 7.99, "magnetic_order": "none", "covalent_groups_of_non_metals_per_formula_unit": {"C8H15N2": 1, "CHO3": 1}, "dimensions_of_bonding": 0, "is_polar": false, "nearest_neighbours_Å": {"H–O": 1.01, "C–H": 1.09, "C–O": 1.25, "C–N": 1.34, "C–C": 1.37}, "neighbours": {"C1": "1 H at 1.09 Å and 2 N at 1.34 Å (N–C–N 108°)", "C2 and C5": "2 C at 1.37 to 1.48 Å and 1 N at 1.38 to 1.39 Å", "C3": "3 H at 1.09 Å and 1 N at 1.45 Å", "C4, C7 and C8": "3 H at 1.09 to 1.10 Å and 1 C at 1.48 to 1.51 Å", "C6": "2 H at 1.09 Å (108° apart), 1 N at 1.47 Å and 1 C at 1.51 Å (N–C–C 112°)", "C9": "3 O (1 at 1.25, 1 at 1.27 and 1 at 1.36 Å)", "H1, H2, H3, H4, H5, H6, H7, H8, H9, H10, H11, H12, H13, H14 and H15": "1 C at 1.09 to 1.10 Å", "H16": "1 O at 1.01 Å, facing 1 O at 1.55 Å (O–H···O 172°)", "O1 and O2": "1 C at 1.25 to 1.27 Å", "O3": "1 H at 1.01 Å and 1 C at 1.36 Å", "N1 and N2": "3 C at 1.34 to 1.47 Å"}, "lowest_mixture_of_other_formulas": [{"formula": "NH3·H2O", "space_group": "Pbca", "share_of_atoms": 0.467, "formation_energy_eV_per_atom": -0.675}, {"formula": "C", "share_of_atoms": 0.267}, {"formula": "CH4", "space_group": "I-43m", "share_of_atoms": 0.167, "formation_energy_eV_per_atom": -0.258, "structure_is_from": "the Materials Project"}, {"formula": "H2O", "space_group": "R-3", "share_of_atoms": 0.1, "formation_energy_eV_per_atom": -1.067, "structure_is_from": "the Materials Project"}], "energy_above_that_mixture_meV_per_atom": 112}, "structure": {"cell": {"a": 6.824, "b": 8.034, "c": 9.302, "alpha": 74.74, "beta": 78.86, "gamma": 80.87}, "sites": [["C", "2i", 0.0761, 0.0514, 0.2755], ["C", "2i", 0.0798, 0.1703, 0.7276], ["C", "2i", 0.0995, 0.7089, 0.8974], ["C", "2i", 0.1328, 0.3502, 0.6825], ["C", "2i", 0.1583, 0.025, 0.8227], ["C", "2i", 0.1877, 0.764, 0.4392], ["C", "2i", 0.3176, 0.001, 0.916], ["C", "2i", 0.3486, 0.8523, 0.4715], ["C", "2i", 0.3529, 0.4054, 0.1991], ["H", "2i", 0.0339, 0.3543, 0.0924], ["H", "2i", 0.0003, 0.4441, 0.6973], ["H", "2i", 0.1307, 0.7035, 1.0091], ["H", "2i", 0.0832, 0.7149, 0.5411], ["H", "2i", 0.1727, 0.1329, 0.2995], ["H", "2i", 0.1992, 0.3813, 0.563], ["H", "2i", 0.2302, 0.6456, 0.8362], ["H", "2i", 0.2423, 0.3642, 0.7485], ["H", "2i", 0.255, 0.6549, 0.3898], ["H", "2i", 0.2671, 0.935, 0.0331], ["H", "2i", 0.2864, 0.9632, 0.52], ["H", "2i", 0.3588, 0.1266, 0.9158], ["H", "2i", 0.4362, 0.7594, 0.5503], ["H", "2i", 0.4513, 0.9202, 0.8763], ["H", "2i", 0.4529, 0.8988, 0.3688], ["H", "2i", 0.4899, 0.413, 0.9264], ["O", "2i", 0.2678, 0.3398, 0.3286], ["O", "2i", 0.3633, 0.3466, 0.0833], ["O", "2i", 0.4388, 0.5519, 0.1815], ["N", "2i", 0.0591, 0.8896, 0.8179], ["N", "2i", 0.0658, 0.8815, 0.3316]], "relaxed_in": "r²SCAN+rVV10", "before_relaxation": {"source": "a measured one from the Crystallography Open Database", "space_group": "P-1", "cell": {"a": 6.952, "b": 8.129, "c": 9.623, "alpha": 74.59, "beta": 80.16, "gamma": 83.66}, "sites": [["C", "2i", 0.078, 0.0514, 0.2714], ["C", "2i", 0.0841, 0.1691, 0.7259], ["C", "2i", 0.0883, 0.7157, 0.8987], ["C", "2i", 0.1411, 0.3484, 0.6787], ["C", "2i", 0.1585, 0.0295, 0.8182], ["C", "2i", 0.1841, 0.7702, 0.4323], ["C", "2i", 0.3173, 0.0097, 0.908], ["C", "2i", 0.338, 0.86, 0.4688], ["C", "2i", 0.3556, 0.4121, 0.1978], ["H", "2i", 0.0123, 0.3442, 0.1036], ["H", "2i", 0.0285, 0.4239, 0.6939], ["H", "2i", 0.0967, 0.7121, 0.992], ["H", "2i", 0.0979, 0.7197, 0.5225], ["H", "2i", 0.1654, 0.1177, 0.2903], ["H", "2i", 0.1941, 0.3748, 0.5775], ["H", "2i", 0.2007, 0.6697, 0.8578], ["H", "2i", 0.2372, 0.362, 0.7341], ["H", "2i", 0.2474, 0.6762, 0.3904], ["H", "2i", 0.2662, 0.9635, 0.0099], ["H", "2i", 0.2735, 0.9579, 0.5119], ["H", "2i", 0.3672, 0.1204, 0.8959], ["H", "2i", 0.4134, 0.7758, 0.5428], ["H", "2i", 0.4225, 0.9322, 0.8771], ["H", "2i", 0.4321, 0.9075, 0.3765], ["H", "2i", 0.493, 0.4131, 0.927], ["O", "2i", 0.266, 0.3569, 0.3203], ["O", "2i", 0.3758, 0.3404, 0.0941], ["O", "2i", 0.4357, 0.5626, 0.169], ["N", "2i", 0.0555, 0.8932, 0.8176], ["N", "2i", 0.0641, 0.8846, 0.3283]]}}, "measured": ["Measured at 293 K: a = 6.952 Å, b = 8.129 Å, c = 9.623 Å, α = 74.59°, β = 80.16° and γ = 83.66° (Maton et al., New J. Chem., 2015; COD 7054487). The relaxed volume is 6.9% smaller. In the measured cell, the relaxed fractional coordinates put every atom but H within 0.15 Å of its measured place, and every H within 0.35 Å. A measured place of H is often rough, above all where it was found with X-rays, which hardly see H and put it too near the atom that it is bonded to."], "notes_on_the_results": {"notes": ["DFT reaches this structure both by itself and after a learned potential has taken the relaxation's first steps. No distortion of lower symmetry was looked for, except any that an order of spins or orbitals brings, so the crystal may be unstable against one.", "Its volume ends 7% smaller than in the measured structure from which it began. The calculation leaves out thermal and zero-point expansion.", "The strongest bonds, judged by their lengths, form separate C₈H₁₅N₂ and HCO₃ groups, and the shortest contact between those is H–O at 1.55 Å. That joins two of one kind of part, and not parts of different kinds. Between atoms other than H it is O–O at 2.56 Å.", "No moments survive from a start with parallel spins.", "The band gap is indirect, from the zone-boundary point k = (0.5, 0, 0) to the zone-boundary point k = (0, 0, 0.5). The least direct gap lies at the zone-boundary point k = (0, 0, 0.5). Here k is in the reciprocal axes of the conventional cell."]}, "run_times": {"relaxation_and_ground_state": ["The learned potential PET-MAD, first guess at the structure, which DFT may not use (60 atoms): 37 s on 4 vCPUs (AMD EPYC).", "r²SCAN+rVV10 single point, 2 runs (60 atoms, 24 k-points, spin-polarised): 19 to 20 s each on 16 vCPUs (Intel Xeon).", "r²SCAN+rVV10 relaxation, 4 runs (60 atoms): from 17 s (18 k-points, 6 steps) to 52 s (24 k-points, 14 steps) on 16 vCPUs (Intel Xeon), summing to 2.2 min.", "r²SCAN+rVV10 single point with band energies, 2 runs (60 atoms, 24 k-points): 16 s (bands at 94 k-points) and 19 s (bands at 14 k-points) on 16 vCPUs.", "Together these used 57 vCPU-minutes."]}}